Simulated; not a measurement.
{"formula": "Au3Sb2F18", "space_group": "P2_1/c", "property": "a calculation that gave no result", "of": {"calculation": "magnetocrystalline anisotropy", "settings": {"functional": "r2SCAN", "self-consistent": false}}, "method": {"name": "magnetocrystalline anisotropy, for the crystal as relaxed in r²SCAN+rVV10", "program": "dft"}, "notes": ["The remaining notes are on the crystal's structure and ground state.", "Without a U, the gap in r²SCAN+rVV10 of a compound with moments on an open d shell can be several times too narrow.", "With spin–orbit coupling a gap in r²SCAN+rVV10 is usually too narrow, so it needn't be nearer the real one than the gap without.", "r²SCAN+rVV10 can choose the wrong magnetic order, or give one to a crystal that really has none."], "caution": "The crystal's structure or ground state is in some doubt; see the notes after the results.", "structure": {"cell": {"a": 8.92, "b": 8.259, "c": 9.892, "beta": 118.49}, "sites": [["Au", "2a", 0, 0, 0], ["Au", "4e", 0.1706, 0.1696, 0.3672], ["Sb", "4e", 0.3638, 0.6247, 0.2259], ["F", "4e", 0.0948, 0.2107, 0.6836], ["F", "4e", 0.1393, 0.5241, 0.7435], ["F", "4e", 0.1674, 0.6296, 0.2518], ["F", "4e", 0.1972, 0.1324, 0.9859], ["F", "4e", 0.225, 0.03, 0.5497], ["F", "4e", 0.2588, 0.7151, 0.5737], ["F", "4e", 0.4356, 0.0609, 0.8481], ["F", "4e", 0.4588, 0.1026, 0.3233], ["F", "4e", 0.4819, 0.728, 0.8856]], "relaxed_in": "r²SCAN+rVV10", "starting_structure": "a measured one from the Crystallography Open Database"}, "ground_state": {"method": "r²SCAN+rVV10", "program": "dft", "energy_above_hull_meV_per_atom": 0, "magnetic_order": "antiferromagnetic"}, "notes_on_the_results": {"notes": ["The anisotropy is not settled, since second variation couldn't be solved, and self-consistent runs alone aren't made for an order of so low a symmetry. The finest k-mesh has 20 points, with a smearing of 0.05 eV.", "The remaining notes are on the crystal's structure and ground state.", "The ground state's band edges weren't searched for again with spin–orbit coupling, so its gap with that may be too wide."]}, "run_times": {"this_calculation": ["r²SCAN single point with force-theorem magnetic anisotropy, stopped by an error (46 atoms, 20 k-points, spin-polarised): 2.8 min on 16 vCPUs (AMD EPYC).", "r²SCAN single point (46 atoms, 20 k-points, spin-polarised): 62 s on 16 vCPUs (AMD EPYC).", "pymatgen, Ewald sums of magnetic dipoles: 1 s on 4 vCPUs (Intel Xeon).", "Together these used 61 vCPU-minutes."]}}